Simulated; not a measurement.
{"fragment": "NH", "formula": "HN", "covered_by": "Si*, 21 in the cell, or 16.9 a nm²", "face": "tetragonal MoSi₂(112)", "about": "Part of a network of reactions for the thermal atomic layer deposition of MoSi2 on itself. The slab was cut from the crystal at rev-vdW-DF2's lattice (a = 3.215, c = 7.867 Å), and is 8.3 Å thick, with its lowest 57% of atoms held and Si outermost. In rev-vdW-DF2 it had the lowest surface energy of 19 endings of 9 low-index faces that aren't polar, each in its smallest cell, at chemical potentials midway between those of the film's equilibria with its two neighbouring solids. In rev-vdW-DF2's tests of this slab with Cl, CO and an adatom, a finer k-mesh than the energies' moved an energy of adsorption by up to 0.02 eV (1.8%), a wider cell (where the site was the same) by 0.03 eV (2.3%), and more held layers by 0.09 eV (7.4%), where the percentages are of those energies' mean size. Its outer atoms shift off their symmetric places, in patterns that lie within 0.02 eV a cell of one another. The film is taken to be this form of the crystal, though it may grow in another, or be amorphous.", "method": "Plane-wave PAW DFT in our DFT code. rev-vdW-DF2 made the structures and vibrations, from starts that learned potentials proposed, and r²SCAN+rVV10, optB88-vdW and RPBE are single points on those structures. optB88-vdW is close kin to rev-vdW-DF2, so their agreement shows little. RPBE has no dispersion, so it binds large fragments too weakly, to the slab and to each other. A star marks what is adsorbed. Energies are electronic, with no zero-point energy unless they say so. PET-MAD ran with D3 dispersion. The slab is Mo24Si60, with its lowest 48 atoms held, in a cell of 1.24 nm² by 25 Å, with a dipole correction. Its k-mesh is 2×2 shifted for structures and 3×3 for energies, which are extrapolated from a Gaussian smearing of 0.2 eV. Each energy had a search for lower electronic states. rev-vdW-DF2's also tested for a magnet, and the other methods have spin only where it found one. In a bond or a structure the slab's atoms are marked (s) and the layer's (l), and z is from the slab's highest atom under the layer alone. Atoms count as bonded within 1.22 times the sum of their covalent radii plus 0.1 Å, and hollows of different stacking aren't told apart. Wavenumbers are with the slab held still, so by the reduced mass the stretch of a bond to one of its atoms is too low, by up to about half where that atom is much the lighter. The layer is held still too, so the stretch of a heavy atom's bond to one of its light atoms can be several times too low. The layer serves as the surface. Its atoms stay near their places in the lowest arrangement found in which all touch the slab, and none of the slab's moves by over about 1.8 Å. Each energy is taken against that layer alone. Whatever the equation names is added to the whole layer. Whether such a layer would form, or last at a process's temperature, isn't tested here.", "the_layer_alone_in_rev-vdW-DF2": {"copies_by_their_bonds": {"Si to 1 Si": 10, "Si to 1 Mo and 2 Si": 5, "Si to 1 Mo and 3 Si": 2, "no bond to the slab": 2, "Si to 1 Mo and 1 Si": 1, "Si to 1 Mo and 4 Si": 1}, "contacts_of_bonding_length_between_copies": {"Si–Si": 33}, "it_rebuilds_the_face": "It moves atoms of the slab by up to about 1.6 Å."}, "known_errors": ["Against 9 binding energies of H, O and small molecules on Ru, Rh and Ir, derived from measurements, the mean absolute error was 0.33 eV (29% of the mean size) in rev-vdW-DF2, 0.49 (43%) in r²SCAN+rVV10, 0.33 (29%) in optB88-vdW and 0.29 (25%) in RPBE. In rev-vdW-DF2, all of them were too strong. RPBE's error is mostly that of NH₃ and two alkanes, which it binds too weakly or not at all. In rev-vdW-DF2, 7 differences between them of over 0.2 eV (0.61 on average) were 25% off, and 100% had the right sign. So rev-vdW-DF2 missed our pass mark (0.2 eV and 25%, with differences under 50% off and 85% right in sign). Trends between faces are barely tested. No measured case had a halogen, a precursor or a large ligand, or was on Mo or a compound.", "That check is of clean faces. Among spectators only two values were checked, water's binding among O on Ru and CO's barrier to burning among O on Rh (with 0.44 of a layer, against the measured 0.5), and the mean absolute error was 0.18 eV (20% of the mean size) in rev-vdW-DF2, 0.33 (37%) in r²SCAN+rVV10, 0.18 (21%) in optB88-vdW and 0.27 (30%) in RPBE. These are too few for a pass.", "A lower arrangement may exist. A fragment that is no step's reactant has seldom had such a start.", "Of 161 random states and tops on covered faces, a search twice as long from another seed found one lower by over 0.1 eV for 29 (18%), by 1.12 eV at most, and only a higher one for 25. It found one for 1 of the 2 that had none.", "In 14 random cases with no spin in the narrower cells, VASP's r²SCAN+rVV10 gave the saddles' heights over their two ends within 0.008 eV of this program's on average (1.0% of their mean size), and 0.04 eV at worst."], "search": "The learned potential PET-MAD relaxed 32 starts, and then 16 changes to the lowest. Another learned potential relaxed the lowest again, with more starts. DFT relaxed 4 of the proposed structures.", "reaction": "NH3(g) → NH* + H2(g)", "its_energy_eV": {"covered": {"rev-vdW-DF2": -1.13, "r²SCAN+rVV10": -1.33, "optB88-vdW": -1.26, "RPBE": -0.7, "range": "0.63 eV, 57% of their mean size (0.20 eV without RPBE)", "signs": "agree"}, "clean": {"rev-vdW-DF2": -0.6, "r²SCAN+rVV10": -0.6, "optB88-vdW": -0.67, "RPBE": -0.12}}, "rise_from_the_clean_face_eV": {"rev-vdW-DF2": -0.53, "r²SCAN+rVV10": -0.73, "optB88-vdW": -0.6, "RPBE": -0.58, "range": "0.20 eV, 33% of their mean size (0.20 eV without RPBE)", "signs": "agree"}, "in_rev-vdW-DF2": {"bonded": "N to 2 Si", "bonded_on_the_clean_face": "N to 1 Mo and 2 Si", "bonds_to_the_slab_Å": {"N1–Si(l)": [1.77, 1.77]}, "own_bonds_Å": {"N1–H2": 1.02}, "bader_charge_e": -1.49, "bader_charges_e": {"N1": -1.86, "H2": 0.38}, "work_function_eV": {"the_layer_alone": 4.62, "with_it": 4.45}, "wavenumbers_cm-1": "196 392 508 665 1087 3407", "structure_Å": "N1 0.00 0.00 2.83; H2 -0.04 0.17 3.84; Si(l) -1.58 -0.05 2.04; Si(l) 1.54 -0.52 2.13"}, "doubts": ["Some of these results are doubtful; see the notes after them."], "notes_on_the_results": {"doubts": ["NH* moves distant atoms of the slab or the layer by up to 0.8 Å, so its energy may include a change of the face itself."]}, "run_times": ["a search for a fragment's layers with the learned potential PET-MAD (113 atoms): 2,237 s on 16 vCPUs (AMD EPYC).", "anneals by molecular dynamics, and relaxations with a learned potential, and not DFT (105 atoms): 147 s on one shared H100.", "relaxations with a learned potential, and not DFT, 2 runs (105 to 107 atoms): 1 to 10 s each on one shared H100.", "rev-vdW-DF2 relaxation of a slab in our DFT code, 9 runs (105 to 107 atoms): 83 to 342 s each on 16 vCPUs (AMD EPYC, Intel Xeon).", "rev-vdW-DF2 single point on a slab in our DFT code, with a search for lower electronic states, 5 runs (105 to 107 atoms): 22 to 331 s each on 16 vCPUs (AMD EPYC, Intel Xeon).", "a search for a fragment's poses with the learned potential PET-MAD (107 atoms): 273 s on 16 vCPUs (AMD EPYC).", "r²SCAN+rVV10 single point on a slab in our DFT code, with a search for lower electronic states, 3 runs (105 to 107 atoms): 116 to 306 s each on 16 vCPUs (AMD EPYC, Intel Xeon).", "optB88-vdW single point on a slab in our DFT code, with a search for lower electronic states, 3 runs (105 to 107 atoms): 30 to 49 s each on 16 vCPUs (AMD EPYC).", "RPBE single point on a slab in our DFT code, with a search for lower electronic states, 3 runs (105 to 107 atoms): 24 to 72 s each on 16 vCPUs (AMD EPYC).", "rev-vdW-DF2 force constants of an adsorbate by finite differences in our DFT code (107 atoms): 340 s on 16 vCPUs (Intel Xeon)."]}